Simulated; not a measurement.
{"material": "amorphous SiO₂/largely crystalline HfO₂ with an oxide layer of 75% Mo and 25% Sc", "family": "dipole layers between amorphous silica and largely crystalline hafnia", "design": {"dopant": "Sc", "codopant": "Mo", "share": 75}, "added_cations_1e14_per_cm2": {"Mo": 5.44, "Sc": 1.81}, "method": "Learned potentials made this structure. NEP89 quenched the two films, and PET-MAD relaxed them, and then, with every mass set to 25 u, melted the middle of the stack at 5000 K, held it at 3200 K for 4.5 ps, cooled it to 1400 K in 9 ps and then to 100 K, and relaxed it. r²SCAN at 500 eV (PAW, Γ point, dipole correction) then relaxed it for up to 12 steps, towards 0.12 eV/Å. Atoms tagged 0 stayed where the potentials put them, and those tagged 2 moved as one body. The undoped stacks' and crystalline oxides' values were calculated beforehand in the DFT code, with the same PAW files. A threshold shift is the vacuum step of a blank, which is the same stack with a layer of HfO₂, less this stack's.", "check_against_measurements": "This method missed its check: for six elements, differences between mean shifts were 0.32 V off, where 0.25 was allowed and predicting no change gives 0.44. That supports a large change's direction, and not its size. The other quantities are unchecked. No measured shift was compared for Mo. Measured with Sc alone, in other stacks: −0.05 V for a whole film of its oxide, with fixed charge taken out (Adachi et al., ECS Transactions 11(4), 157, 2007).", "limits": "There is no silicon channel, gate metal or fixed charge, and the layer was put at the interface by hand. The potentials have no explicit long-range electrostatics. PET-MAD's energies favour large dipoles more than r²SCAN's do, so it probably exaggerates differences between layers. The slab's free faces can set its gap. The melt's height is fixed by an assumed volume for each oxide, which the added thickness mostly repeats.", "note": "This is one small glass. Its step scatters from glass to glass by 0.6 to 1.2 V, depending on the layer, so only the mean of many is a prediction. A state's shares are as the DFT code divides it among the atoms, and another division would give other shares.", "zero_of_the_shifts": "The blank only adds HfO₂ to HfO₂, which should shift nothing, yet its vacuum step lies 0.26 ± 0.05 V from that of the stack with no layer, for an unknown cause. So the zero of these shifts is unsure by about that much, and those from the blank were mostly more negative than the measured ones. This layer's mean shift is negative from the blank and positive from the stack with no layer, so the calculation doesn't show which way it moves a threshold.", "threshold_shift_of_all_cells_V": {"mean": -0.142, "standard_error": 0.07, "cells": 127, "mean_from_the_stack_with_no_layer": 0.121}, "r2SCAN": {"vacuum_step_hafnia_less_silica_eV": -0.254, "slab_gap_eV": 1.417, "highest_filled_state_shares": {"O": 0.95, "Si": 0.0, "Hf": 0.04, "Mo": 0.0, "Sc": 0.0}, "lowest_empty_state_shares": {"O": 0.38, "Si": 0.02, "Hf": 0.0, "Mo": 0.6, "Sc": 0.0}, "threshold_shift_V": -0.722, "largest_force_left_eV_per_angstrom": 0.378, "dopants": {"Mo": {"effective_coordination_number": 3.88, "oxygen_bond_angstrom": 1.783, "share_of_its_oxygens_on_Si": 0.23, "share_of_its_oxygens_on_Hf": 0.42}, "Sc": {"effective_coordination_number": 4.91, "oxygen_bond_angstrom": 2.079, "share_of_its_oxygens_on_Si": 0.0, "share_of_its_oxygens_on_Hf": 0.78}}, "Si_O_Si_bridges": 45, "oxygens_on_one_Si": 6, "O_O_bonds": 0}, "structure_from_the_learned_potentials": {"cell_angstrom": [10.5, 10.5, 30.0], "elements": "O O O O O O Si O Si Si Si O O O O O Si Si Si O O O O O O Si Si Si O O O Si O O O O Si O O O O Si O O O O Si Si O O Si Si O O Si O O O O O Si Si Si Si O O O Si O O O Si O O Hf O O Hf O Hf O O O Hf O Hf O O O O Hf O Hf Hf Hf Hf O O O O O O Hf O O O Hf O Hf O O O O Hf O O Hf Hf O O O Hf O O Hf O Hf O O O Hf Hf O O O Hf Hf O O O O Hf O O O O O O Mo Mo O Mo O O O O Mo O O O O O O O O Sc Mo Sc O O O O Mo", "tags": "10111001101101000101001001100010000101111001000010001111001111100101010121112212222122111221211121121122211112112222121221122112211122122111222111111111111111111111111111111", "positions_angstrom": [[7.884, 2.718, 9.522], [5.072, 6.774, 6.331], [6.321, 5.31, 8.946], [8.025, 4.878, 11.129], [2.838, 6.928, 11.756], [7.881, 7.636, 5.994], [1.552, 8.604, 6.336], [7.212, 7.352, 10.686], [4.712, 5.272, 9.366], [4.148, 9.952, 6.169], [8.115, 10.412, 11.679], [4.781, 6.838, 9.906], [2.979, 3.093, 6.238], [1.718, 2.865, 11.499], [3.766, 5.393, 8.061], [9.77, 1.144, 8.426], [4.413, 2.364, 6.47], [6.802, 7.538, 12.248], [8.202, 1.289, 8.829], [4.465, 4.159, 10.514], [1.189, 4.68, 7.82], [5.832, 3.13, 6.162], [0.817, 9.966, 15.783], [2.469, 7.542, 7.201], [9.342, 5.638, 5.273], [1.297, 6.859, 11.361], [2.82, 1.574, 11.536], [9.357, 4.074, 5.719], [6.7, 7.83, 8.185], [0.802, 9.751, 7.2], [0.702, 8.284, 11.836], [0.252, 5.694, 8.681], [4.373, 0.968, 5.621], [9.897, 6.681, 7.68], [2.63, 5.498, 5.738], [7.382, 6.317, 13.136], [3.447, 0.871, 8.623], [7.496, 0.864, 12.814], [0.732, 9.894, 9.802], [4.02, 2.342, 12.351], [0.687, 5.497, 12.129], [7.42, 2.819, 6.442], [1.883, 1.278, 8.44], [6.31, 3.834, 12.586], [0.444, 3.66, 5.631], [4.423, 2.023, 8.058], [1.805, 4.212, 6.363], [0.62, 0.262, 8.439], [7.482, 9.015, 12.443], [3.784, 10.035, 7.761], [9.432, 7.019, 6.14], [6.34, 7.835, 6.608], [3.582, 0.926, 10.245], [9.846, 4.628, 9.451], [6.356, 6.894, 9.426], [1.036, 6.586, 9.788], [8.34, 2.939, 5.033], [7.462, 1.465, 7.375], [5.22, 7.523, 12.607], [1.854, 0.334, 12.045], [4.754, 3.794, 12.12], [8.787, 3.785, 10.27], [3.91, 6.623, 12.924], [3.541, 6.37, 6.786], [8.438, 3.956, 7.117], [7.822, 0.202, 10.053], [2.795, 9.296, 5.463], [7.654, 4.77, 12.699], [5.598, 9.187, 6.044], [9.72, 10.387, 11.874], [0.24, 7.899, 5.597], [0.67, 9.862, 11.419], [7.81, 3.143, 22.948], [0.247, 1.598, 17.8], [2.57, 6.837, 20.843], [8.986, 4.284, 13.508], [7.809, 10.144, 22.949], [3.971, 1.389, 23.446], [0.734, 3.118, 13.998], [1.306, 6.638, 24.541], [7.854, 1.391, 24.906], [10.338, 6.64, 23.147], [10.337, 3.14, 23.149], [7.369, 3.197, 20.844], [2.601, 4.889, 24.917], [1.306, 3.138, 24.541], [9.792, 8.47, 17.571], [8.824, 6.734, 19.17], [1.313, 8.59, 20.862], [7.853, 4.891, 24.904], [6.561, 3.138, 24.535], [3.693, 8.442, 21.442], [9.223, 4.889, 23.433], [2.702, 3.039, 20.71], [5.007, 5.116, 19.191], [7.794, 10.029, 20.853], [0.16, 1.389, 24.962], [1.256, 1.196, 20.942], [6.768, 9.256, 18.191], [5.414, 1.388, 24.967], [6.575, 8.436, 20.696], [3.846, 1.347, 21.325], [1.307, 10.138, 24.542], [0.159, 4.89, 24.963], [2.56, 6.642, 22.96], [0.873, 6.381, 19.793], [8.053, 7.789, 17.141], [8.939, 4.916, 21.276], [1.897, 3.307, 17.698], [10.336, 10.138, 23.15], [7.589, 8.879, 15.386], [5.35, 3.187, 19.973], [5.084, 10.139, 23.154], [6.56, 6.638, 24.535], [2.601, 1.392, 24.918], [5.413, 8.388, 24.966], [4.961, 1.316, 19.302], [9.224, 1.389, 23.434], [5.771, 4.32, 17.502], [2.558, 3.143, 22.958], [7.811, 6.643, 22.948], [7.647, 6.734, 20.828], [6.632, 1.113, 20.449], [2.601, 8.391, 24.915], [3.973, 8.388, 23.444], [9.103, 8.289, 21.287], [10.335, 8.235, 19.488], [5.413, 4.888, 24.966], [7.853, 8.39, 24.903], [8.878, 1.502, 21.403], [2.606, 10.122, 20.758], [10.14, 1.632, 19.841], [0.159, 8.388, 24.963], [5.084, 3.139, 23.154], [8.084, 3.351, 16.241], [6.56, 10.138, 24.536], [9.224, 8.389, 23.433], [6.288, 6.782, 18.428], [4.295, 9.846, 19.404], [9.399, 10.215, 19.605], [5.085, 6.638, 23.152], [3.971, 4.888, 23.445], [2.558, 10.145, 22.959], [3.491, 4.935, 21.289], [2.712, 4.503, 16.167], [2.504, 1.563, 16.521], [4.004, 6.959, 19.383], [5.454, 3.175, 15.037], [2.174, 6.132, 15.644], [5.208, 8.382, 18.519], [2.988, 1.867, 19.012], [0.353, 3.707, 12.469], [0.894, 3.421, 19.778], [5.689, 1.594, 17.519], [0.594, 5.92, 14.923], [8.375, 6.135, 16.227], [6.357, 2.96, 16.444], [8.694, 3.13, 19.373], [0.205, 4.416, 17.391], [7.178, 1.108, 15.535], [6.435, 5.146, 20.697], [2.009, 7.114, 16.999], [4.069, 5.007, 12.948], [5.285, 10.097, 14.273], [3.133, 4.345, 18.865], [9.481, 4.709, 15.721], [6.944, 10.308, 14.433], [9.988, 4.913, 19.356], [1.655, 9.768, 18.611], [4.486, 8.428, 17.002], [3.307, 6.974, 14.396], [9.615, 2.857, 11.389], [1.38, 0.307, 17.127]]}, "structure_after_r2SCAN": {"cell_angstrom": [10.5, 10.5, 30.0], "elements": "O O O O O O Si O Si Si Si O O O O O Si Si Si O O O O O O Si Si Si O O O Si O O O O Si O O O O Si O O O O Si Si O O Si Si O O Si O O O O O Si Si Si Si O O O Si O O O Si O O Hf O O Hf O Hf O O O Hf O Hf O O O O Hf O Hf Hf Hf Hf O O O O O O Hf O O O Hf O Hf O O O O Hf O O Hf Hf O O O Hf O O Hf O Hf O O O Hf Hf O O O Hf Hf O O O O Hf O O O O O O Mo Mo O Mo O O O O Mo O O O O O O O O Sc Mo Sc O O O O Mo", "tags": "10111001101101000101001001100010000101111001000010001111001111100101010121112212222122111221211121121122211112112222121221122112211122122111222111111111111111111111111111111", "positions_angstrom": [[7.9, 2.718, 9.508], [5.072, 6.774, 6.331], [6.373, 5.299, 8.828], [7.886, 4.827, 11.088], [2.875, 7.214, 11.488], [7.881, 7.636, 5.994], [1.552, 8.604, 6.336], [7.304, 7.33, 10.64], [4.782, 5.231, 9.313], [4.148, 9.952, 6.169], [8.114, 10.467, 11.617], [4.869, 6.767, 9.915], [2.979, 3.093, 6.238], [1.699, 2.918, 11.391], [3.766, 5.393, 8.061], [9.77, 1.144, 8.426], [4.413, 2.364, 6.47], [6.868, 7.634, 12.183], [8.202, 1.289, 8.829], [4.583, 4.098, 10.436], [1.189, 4.68, 7.82], [5.832, 3.13, 6.162], [0.383, 10.872, 15.532], [2.469, 7.542, 7.201], [9.342, 5.638, 5.273], [1.312, 6.982, 11.283], [2.803, 1.652, 11.516], [9.357, 4.074, 5.719], [6.7, 7.83, 8.185], [0.802, 9.751, 7.2], [0.637, 8.35, 11.83], [0.252, 5.694, 8.681], [4.373, 0.968, 5.621], [9.897, 6.681, 7.68], [2.63, 5.498, 5.738], [7.436, 6.412, 13.094], [3.447, 0.871, 8.623], [7.425, 1.072, 12.57], [0.733, 9.903, 9.799], [3.978, 2.463, 12.34], [0.855, 5.608, 12.108], [7.42, 2.819, 6.442], [1.883, 1.278, 8.44], [6.252, 3.942, 12.703], [0.444, 3.66, 5.631], [4.423, 2.023, 8.058], [1.805, 4.212, 6.363], [0.62, 0.262, 8.439], [7.512, 9.107, 12.33], [3.784, 10.035, 7.761], [9.432, 7.019, 6.14], [6.34, 7.835, 6.608], [3.588, 0.965, 10.243], [9.83, 4.674, 9.49], [6.426, 6.852, 9.407], [1.004, 6.656, 9.732], [8.34, 2.939, 5.033], [7.462, 1.465, 7.375], [5.282, 7.659, 12.496], [1.846, 0.399, 12.026], [4.733, 3.9, 12.093], [8.777, 3.786, 10.286], [3.898, 6.846, 12.681], [3.541, 6.37, 6.786], [8.438, 3.956, 7.117], [7.811, 0.179, 9.986], [2.795, 9.296, 5.463], [7.636, 4.832, 12.69], [5.598, 9.187, 6.044], [9.712, 10.51, 11.84], [0.24, 7.899, 5.597], [0.655, 9.934, 11.42], [7.363, 4.216, 22.725], [-0.188, 2.546, 17.589], [2.152, 7.897, 20.625], [9.081, 4.462, 13.377], [7.363, 11.217, 22.726], [3.524, 2.463, 23.223], [0.83, 3.244, 13.911], [0.859, 7.712, 24.318], [7.407, 2.465, 24.683], [9.891, 7.714, 22.924], [9.89, 4.213, 22.926], [6.942, 4.262, 20.616], [2.154, 5.962, 24.694], [0.86, 4.212, 24.318], [9.377, 9.535, 17.41], [8.405, 7.777, 18.968], [0.879, 9.639, 20.711], [7.406, 5.964, 24.681], [6.114, 4.211, 24.312], [3.274, 9.504, 21.204], [8.777, 5.963, 23.21], [2.257, 4.094, 20.508], [4.565, 6.142, 18.928], [7.351, 11.074, 20.642], [-0.287, 2.462, 24.738], [0.815, 2.236, 20.71], [6.378, 10.259, 17.99], [4.967, 2.461, 24.744], [6.133, 9.482, 20.474], [3.416, 2.412, 21.1], [0.86, 11.211, 24.318], [-0.288, 5.963, 24.74], [2.113, 7.716, 22.736], [0.462, 7.435, 19.556], [7.668, 8.71, 17.059], [8.502, 5.969, 21.036], [1.462, 4.193, 17.516], [9.889, 11.212, 22.927], [7.2, 9.77, 15.286], [4.936, 4.238, 19.715], [4.638, 11.212, 22.931], [6.113, 7.711, 24.312], [2.154, 2.465, 24.695], [4.966, 9.461, 24.743], [4.549, 2.36, 19.102], [8.777, 2.462, 23.211], [5.277, 5.339, 17.184], [2.112, 4.217, 22.735], [7.364, 7.716, 22.725], [7.193, 7.776, 20.618], [6.186, 2.155, 20.262], [2.154, 9.464, 24.692], [3.526, 9.462, 23.221], [8.652, 9.345, 21.07], [9.929, 9.293, 19.322], [4.966, 5.962, 24.743], [7.406, 9.464, 24.68], [8.435, 2.589, 21.175], [2.174, 11.171, 20.547], [9.694, 2.674, 19.627], [-0.288, 9.461, 24.74], [4.638, 4.212, 22.931], [7.37, 4.459, 15.504], [6.114, 11.211, 24.313], [8.777, 9.462, 23.21], [5.88, 7.788, 18.227], [3.876, 10.894, 19.175], [8.96, 11.268, 19.416], [4.638, 7.711, 22.929], [3.524, 5.962, 23.222], [2.112, 11.218, 22.736], [3.049, 5.991, 21.047], [2.24, 5.166, 15.873], [2.095, 2.355, 16.384], [3.589, 7.992, 19.157], [4.568, 3.943, 14.929], [1.831, 6.801, 15.295], [4.803, 9.428, 18.329], [2.57, 2.884, 18.821], [0.383, 3.832, 12.421], [0.458, 4.45, 19.553], [5.447, 2.612, 17.369], [0.221, 6.695, 14.595], [8.098, 7.104, 16.1], [5.76, 3.943, 16.128], [8.248, 4.19, 19.124], [-0.254, 5.318, 17.158], [6.47, 2.017, 15.089], [5.99, 6.195, 20.461], [1.798, 7.876, 16.586], [4.017, 5.234, 12.663], [4.954, 10.594, 13.801], [2.694, 5.34, 18.6], [9.087, 5.629, 15.516], [6.526, 11.041, 14.206], [9.566, 5.954, 19.123], [1.217, 10.678, 18.426], [4.079, 9.485, 16.816], [3.178, 7.287, 14.074], [9.628, 2.908, 11.392], [0.886, 1.181, 16.919]]}, "run_times": ["melt and quench of 2 cells with the learned potential PET-MAD, 64 runs (173 atoms): 3,276 to 6,754 s each on 4 vCPUs (AMD EPYC).", "r²SCAN relaxation, 128 runs (173 atoms): 110 to 1,056 s each on 16 vCPUs (AMD EPYC, Intel Xeon).", "HSE06 single point, 4 runs (173 atoms): 512 to 878 s each on 16 vCPUs (AMD EPYC, Intel Xeon)."]}